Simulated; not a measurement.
{"material": "amorphous SiO₂/largely crystalline HfO₂ with an oxide layer of 50% Dy and 50% Nd", "family": "dipole layers between amorphous silica and largely crystalline hafnia", "design": {"dopant": "Dy", "codopant": "Nd", "share": 50}, "added_cations_1e14_per_cm2": {"Dy": 3.63, "Nd": 3.63}, "method": "Learned potentials made this structure. NEP89 quenched the two films, and PET-MAD relaxed them, and then, with every mass set to 25 u, melted the middle of the stack at 5000 K, held it at 3200 K for 4.5 ps, cooled it to 1400 K in 9 ps and then to 100 K, and relaxed it. r²SCAN in our DFT code at 500 eV (PAW, Γ point, dipole correction) then relaxed it for up to 12 steps, towards 0.12 eV/Å. Atoms tagged 0 stayed where the potentials put them, and those tagged 2 moved as one body. The undoped stacks' and crystalline oxides' values were calculated beforehand in our DFT code, with the same PAW files. A threshold shift is the vacuum step of a blank, which is the same stack with a layer of HfO₂, less this stack's. The learned potential is poor for open 4f shells, so it melted Y in place of Dy, and only the DFT relaxation tells the two apart. There Dy is trivalent, with its 4f electrons held in the core, so their levels are left out of the gap. The learned potential is poor for open 4f shells, so it melted La in place of Nd, and only the DFT relaxation tells the two apart. There Nd is trivalent, with its 4f electrons held in the core, so their levels are left out of the gap.", "check_against_measurements": "This method missed its check: for six elements, differences between mean shifts were 0.32 V off, where 0.25 was allowed and predicting no change gives 0.44. That supports a large change's direction, and not its size. The other quantities are unchecked. Measured with Dy alone, in other stacks: about −0.25 V from a 1 nm cap, of which an unknown share reached the interface (Van Elshocht et al., Journal of Vacuum Science and Technology B 27, 209, 2009). No measured shift was compared for Nd.", "limits": "There is no silicon channel, gate metal or fixed charge, and the layer was put at the interface by hand. The potentials have no explicit long-range electrostatics. PET-MAD's energies favour large dipoles more than r²SCAN's do, so it probably exaggerates differences between layers. The slab's free faces can set its gap. The melt's height is fixed by an assumed volume for each oxide, which the added thickness mostly repeats.", "note": "This is one small glass. Its step scatters from glass to glass by 0.6 to 1.2 V, depending on the layer, so only the mean of many is a prediction. A state's shares are as our DFT code divides it among the atoms, and another division would give other shares.", "caution": "Some of these results are doubtful; see the notes after them.", "zero_of_the_shifts": "The blank only adds HfO₂ to HfO₂, which should shift nothing, yet its vacuum step lies 0.26 ± 0.05 V from that of the stack with no layer, for an unknown cause. So the zero of these shifts is unsure by about that much, and those from the blank were mostly more negative than the measured ones.", "threshold_shift_of_all_cells_V": {"mean": -0.592, "standard_error": 0.069, "cells": 128, "mean_from_the_stack_with_no_layer": -0.327}, "r2SCAN": {"vacuum_step_hafnia_less_silica_eV": -0.99, "slab_gap_eV": 3.874, "highest_filled_state_shares": {"O": 0.94, "Si": 0.0, "Hf": 0.06, "Nd": 0.0, "Dy": 0.0}, "lowest_empty_state_shares": {"O": 0.46, "Si": 0.01, "Hf": 0.5, "Nd": 0.01, "Dy": 0.01}, "threshold_shift_V": 0.074, "largest_force_left_eV_per_angstrom": 0.645, "dopants": {"Dy": {"effective_coordination_number": 5.0, "oxygen_bond_angstrom": 2.255, "share_of_its_oxygens_on_Si": 0.52, "share_of_its_oxygens_on_Hf": 0.57}, "Nd": {"effective_coordination_number": 5.43, "oxygen_bond_angstrom": 2.382, "share_of_its_oxygens_on_Si": 0.75, "share_of_its_oxygens_on_Hf": 0.35}}, "Si_O_Si_bridges": 36, "oxygens_on_one_Si": 25, "O_O_bonds": 0}, "structure_from_the_learned_potentials": {"cell_angstrom": [10.5, 10.5, 30.0], "elements": "O O O O O O O O O O Si O O Si O Si O Si Si Si O O Si O Si Si O O O O O O O O O Si Si Si Si O O O O Si Si Si Si O O O O O O Si O Si Si Si O Si Si O O O Si O O O O O O O O O Hf O O Hf O O O O Hf Hf O Hf Hf O O O O O O O Hf Hf Hf O O O Hf O O O O Hf O O O O O Hf Hf O O O O Hf O O O Hf Hf O O Hf Hf O O O Hf O Hf O O Hf Hf O Hf O Hf O O O O O Nd Dy Nd O O Dy Nd Dy O O O O O Nd O O O Dy", "tags": "11111101011001100110110011000111111010000000110010101101010001010100000021221212222211112112111112211221111222121222221121212211222221111121221111111111111111111111", "positions_angstrom": [[9.107, 0.463, 16.72], [0.689, 5.5, 13.943], [9.647, 9.994, 11.226], [1.362, 0.642, 10.386], [0.943, 2.707, 11.998], [1.858, 2.697, 14.797], [4.453, 9.65, 7.066], [2.332, 7.578, 13.868], [8.537, 1.467, 6.617], [9.613, 5.371, 11.649], [3.795, 4.482, 11.544], [7.376, 3.233, 5.304], [0.946, 4.693, 7.306], [8.121, 9.711, 17.333], [5.866, 0.12, 10.891], [6.876, 3.673, 9.228], [5.668, 2.308, 6.829], [6.186, 9.261, 14.954], [1.762, 2.251, 10.64], [7.638, 4.477, 6.345], [7.574, 4.645, 10.341], [6.962, 2.136, 9.73], [7.037, 1.801, 6.09], [3.736, 7.984, 9.125], [2.294, 5.97, 14.009], [10.421, 10.327, 9.876], [4.227, 7.091, 6.718], [0.634, 2.072, 6.898], [2.06, 8.692, 7.199], [2.621, 0.915, 13.059], [6.36, 6.306, 17.244], [3.832, 5.616, 10.391], [8.375, 8.172, 16.943], [2.97, 5.084, 12.818], [9.91, 7.707, 12.936], [10.15, 5.696, 7.33], [9.9, 6.126, 13.108], [1.544, 3.213, 7.635], [5.978, 0.838, 9.477], [6.539, 0.26, 5.713], [0.088, 8.867, 9.032], [5.784, 6.479, 8.695], [7.687, 3.846, 7.843], [4.573, 2.698, 7.955], [1.849, 8.819, 19.38], [4.743, 6.924, 9.914], [0.469, 8.68, 7.45], [9.09, 5.178, 6.205], [0.099, 1.105, 13.872], [5.279, 3.87, 8.87], [8.205, 7.269, 10.5], [10.352, 9.984, 6.674], [3.225, 2.957, 11.059], [1.396, 1.923, 13.354], [9.738, 0.863, 8.804], [3.204, 2.232, 15.711], [5.798, 6.813, 7.088], [8.78, 5.837, 10.268], [4.536, 1.378, 8.911], [9.944, 0.983, 7.204], [3.575, 8.362, 7.536], [8.666, 5.707, 14.062], [6.461, 5.6, 6.258], [6.979, 10.168, 16.082], [6.073, 9.755, 6.929], [7.009, 7.882, 14.574], [9.519, 5.755, 8.823], [6.605, 8.215, 6.777], [3.15, 3.108, 7.295], [6.627, 10.364, 8.345], [1.504, 2.949, 9.223], [10.481, 7.232, 6.933], [4.612, 1.362, 22.878], [7.154, 2.475, 13.428], [1.11, 8.083, 24.268], [1.107, 9.337, 22.685], [2.852, 2.842, 19.945], [6.358, 5.499, 23.168], [6.685, 4.667, 15.263], [1.112, 6.612, 22.88], [6.358, 4.124, 24.638], [8.106, 9.339, 22.685], [9.859, 5.5, 23.168], [4.611, 2.832, 24.27], [9.593, 0.016, 21.062], [1.188, 4.157, 20.524], [7.839, 6.511, 15.874], [2.832, 8.756, 20.679], [8.109, 6.615, 22.878], [10.209, 2.714, 20.557], [2.871, 5.202, 21.077], [1.112, 4.086, 22.688], [0.613, 7.785, 19.401], [6.411, 0.005, 21.02], [0.323, 1.014, 15.955], [10.072, 0.998, 19.36], [2.706, 1.467, 18.467], [2.861, 1.684, 24.695], [2.859, 4.125, 24.646], [5.806, 7.953, 20.038], [8.257, 3.618, 20.56], [9.855, 1.686, 24.695], [2.861, 6.936, 24.696], [6.302, 5.271, 21.059], [1.479, 10.485, 19.357], [6.552, 6.266, 19.264], [4.344, 0.506, 19.285], [6.359, 9.376, 24.643], [8.11, 1.367, 22.869], [4.61, 6.614, 22.876], [2.739, 8.606, 18.064], [9.857, 0.249, 23.169], [4.547, 4.092, 20.576], [6.358, 6.933, 24.695], [9.859, 6.935, 24.694], [4.615, 9.338, 22.683], [4.606, 4.087, 22.687], [2.859, 0.25, 23.168], [6.972, 10.013, 18.573], [8.241, 1.948, 19.233], [1.108, 1.362, 22.885], [4.682, 9.376, 20.547], [4.611, 8.083, 24.268], [9.243, 9.743, 18.745], [2.86, 9.376, 24.637], [8.109, 2.833, 24.264], [6.272, 1.403, 19.053], [6.186, 2.791, 20.514], [8.109, 4.091, 22.682], [6.364, 1.682, 24.692], [8.108, 8.084, 24.269], [9.858, 4.127, 24.639], [6.362, 0.247, 23.167], [0.901, 9.649, 15.37], [0.773, 1.901, 17.874], [9.848, 6.314, 18.958], [8.065, 9.303, 20.4], [4.866, 5.036, 18.883], [1.109, 2.835, 24.272], [9.81, 2.878, 15.818], [2.86, 5.497, 23.172], [9.854, 9.377, 24.64], [8.296, 7.386, 19.846], [9.618, 5.895, 16.91], [5.224, 4.009, 12.101], [6.207, 10.162, 13.599], [7.54, 2.219, 15.641], [0.7, 4.416, 16.431], [5.069, 1.513, 12.711], [4.701, 8.961, 15.436], [3.076, 3.158, 17.071], [7.102, 4.491, 13.01], [0.868, 9.398, 12.993], [4.983, 4.544, 16.679], [2.768, 5.558, 15.527], [0.84, 4.876, 18.681], [5.499, 7.535, 11.167], [9.936, 5.272, 20.929], [4.582, 2.474, 14.981], [7.321, 8.832, 11.81], [5.933, 2.559, 17.509], [2.758, 0.796, 16.39], [8.132, 4.889, 19.067], [2.741, 8.602, 15.943]]}, "structure_after_r2SCAN": {"cell_angstrom": [10.5, 10.5, 30.0], "elements": "O O O O O O O O O O Si O O Si O Si O Si Si Si O O Si O Si Si O O O O O O O O O Si Si Si Si O O O O Si Si Si Si O O O O O O Si O Si Si Si O Si Si O O O Si O O O O O O O O O Hf O O Hf O O O O Hf Hf O Hf Hf O O O O O O O Hf Hf Hf O O O Hf O O O O Hf O O O O O Hf Hf O O O O Hf O O O Hf Hf O O Hf Hf O O O Hf O Hf O O Hf Hf O Hf O Hf O O O O O Nd Dy Nd O O Dy Nd Dy O O O O O Nd O O O Dy", "tags": "11111101011001100110110011000111111010000000110010101101010001010100000021221212222211112112111112211221111222121222221121212211222221111121221111111111111111111111", "positions_angstrom": [[8.731, 0.242, 16.591], [0.495, 5.466, 13.893], [9.658, 9.966, 11.216], [1.382, 0.559, 10.259], [0.636, 2.578, 11.795], [1.391, 2.706, 14.482], [4.453, 9.65, 7.066], [2.148, 7.502, 13.621], [8.537, 1.467, 6.617], [9.73, 5.442, 11.51], [3.678, 4.398, 11.458], [7.376, 3.233, 5.304], [0.946, 4.693, 7.306], [7.648, 9.455, 17.014], [5.84, 0.079, 10.864], [6.876, 3.673, 9.228], [5.668, 2.308, 6.829], [5.698, 9.017, 14.725], [1.659, 2.155, 10.577], [7.638, 4.477, 6.345], [7.584, 4.621, 10.356], [6.957, 2.138, 9.744], [7.037, 1.801, 6.09], [3.736, 7.984, 9.125], [2.111, 5.907, 13.832], [10.403, 10.299, 9.857], [4.227, 7.091, 6.718], [0.634, 2.072, 6.898], [2.06, 8.692, 7.199], [2.303, 0.818, 12.916], [5.858, 6.153, 16.817], [3.731, 5.54, 10.305], [7.931, 7.921, 16.605], [2.797, 4.97, 12.707], [9.609, 7.671, 13.016], [10.15, 5.696, 7.33], [9.715, 6.088, 13.016], [1.544, 3.213, 7.635], [5.978, 0.838, 9.477], [6.539, 0.26, 5.713], [0.088, 8.867, 9.032], [5.784, 6.479, 8.695], [7.687, 3.846, 7.843], [4.573, 2.698, 7.955], [1.31, 8.745, 19.046], [4.68, 6.855, 9.884], [0.469, 8.68, 7.45], [9.09, 5.178, 6.205], [-0.178, 0.828, 13.674], [5.279, 3.87, 8.87], [8.102, 7.262, 10.492], [10.352, 9.984, 6.674], [3.086, 2.844, 11.099], [1.027, 1.774, 13.143], [9.738, 0.863, 8.804], [2.726, 2.204, 15.362], [5.798, 6.813, 7.088], [8.756, 5.869, 10.242], [4.536, 1.378, 8.911], [9.944, 0.983, 7.204], [3.575, 8.362, 7.536], [8.415, 5.517, 13.777], [6.461, 5.6, 6.258], [6.688, 9.974, 15.652], [6.073, 9.755, 6.929], [6.58, 7.706, 14.218], [9.519, 5.755, 8.823], [6.605, 8.215, 6.777], [3.15, 3.108, 7.295], [6.627, 10.364, 8.345], [1.504, 2.949, 9.223], [10.481, 7.232, 6.933], [3.9, 1.108, 22.408], [6.808, 2.062, 13.31], [0.398, 7.829, 23.797], [0.395, 9.083, 22.214], [2.231, 2.66, 19.59], [5.646, 5.245, 22.697], [6.45, 4.373, 14.985], [0.4, 6.358, 22.41], [5.646, 3.87, 24.167], [7.394, 9.085, 22.214], [9.147, 5.246, 22.697], [3.899, 2.578, 23.799], [8.889, -0.144, 20.6], [0.541, 3.908, 20.104], [7.403, 6.284, 15.51], [2.046, 9.192, 20.463], [7.397, 6.361, 22.407], [9.559, 2.471, 20.075], [2.204, 5.02, 20.606], [0.4, 3.832, 22.217], [0.194, 7.601, 18.9], [5.674, -0.2, 20.529], [-0.046, 0.698, 15.715], [9.391, 0.765, 18.861], [2.142, 1.409, 18.041], [2.149, 1.43, 24.225], [2.147, 3.871, 24.176], [5.282, 7.78, 19.671], [7.642, 3.406, 20.083], [9.143, 1.432, 24.224], [2.149, 6.682, 24.225], [5.62, 5.093, 20.606], [0.816, 10.264, 18.516], [5.959, 6.086, 18.842], [3.73, 0.4, 18.792], [5.647, 9.122, 24.173], [7.398, 1.113, 22.399], [3.898, 6.36, 22.406], [2.668, 8.327, 18.183], [9.145, -0.005, 22.698], [3.905, 3.943, 20.117], [5.646, 6.679, 24.224], [9.147, 6.681, 24.223], [3.903, 9.084, 22.212], [3.894, 3.833, 22.216], [2.147, -0.004, 22.697], [6.382, 9.808, 18.119], [7.623, 1.783, 18.683], [0.396, 1.108, 22.414], [3.987, 9.181, 19.946], [3.899, 7.829, 23.797], [8.624, 9.394, 18.46], [2.148, 9.122, 24.166], [7.397, 2.579, 23.793], [5.656, 1.192, 18.648], [5.565, 2.62, 20.051], [7.397, 3.837, 22.211], [5.652, 1.428, 24.222], [7.396, 7.83, 23.798], [9.146, 3.873, 24.169], [5.65, -0.007, 22.697], [0.652, 9.35, 15.302], [0.22, 1.905, 17.482], [9.287, 6.164, 18.547], [7.347, 9.035, 20.016], [4.278, 4.872, 18.415], [0.397, 2.581, 23.802], [9.314, 2.587, 15.416], [2.148, 5.243, 22.702], [9.142, 9.123, 24.17], [7.719, 7.137, 19.465], [9.099, 5.642, 16.552], [5.112, 3.903, 11.971], [5.453, 9.877, 13.402], [7.125, 1.976, 15.512], [0.118, 4.084, 16.156], [4.719, 1.35, 12.547], [4.374, 8.657, 15.526], [2.568, 3.111, 16.729], [7.017, 4.069, 12.819], [0.712, 9.22, 12.908], [4.552, 4.397, 16.239], [2.668, 5.699, 15.361], [0.258, 4.719, 18.309], [5.372, 7.409, 11.192], [9.276, 5.039, 20.476], [4.088, 2.512, 14.626], [7.065, 8.71, 11.841], [5.344, 2.338, 17.1], [2.276, 0.766, 16.007], [7.516, 4.689, 18.613], [2.446, 8.092, 15.92]]}, "notes_on_the_results": {"known_limit": "Where our DFT code holds a lanthanide's 4f shell in the core, it uses pslibrary's PAW files with an added f projector. That projector was set by agreement with VASP, so a repeat in VASP isn't wholly independent. "}, "run_times": ["melt and quench of 2 cells with the learned potential PET-MAD, 64 runs (164 atoms): 3,372 to 6,911 s each on 4 vCPUs (AMD EPYC).", "r²SCAN relaxation in our DFT code, 128 runs (164 atoms): 130 to 1,704 s each on 16 vCPUs (AMD EPYC, Intel Xeon).", "HSE06 single point in our DFT code, 4 runs (164 atoms): 450 to 790 s each on 16 vCPUs (AMD EPYC)."]}